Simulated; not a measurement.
{"material": "amorphous Zr₀.₆Nb₀.₄O₂.₂ on 4H-SiC", "family": "amorphous insulators on GaN and silicon carbide", "design": {"channel": "4H-SiC", "host": "Zr", "guest": "Nb", "share": 0.4, "nitrogen": 0}, "what": "one cell of amorphous Zr₀.₆Nb₀.₄O₂.₂", "formula": "Nb12Zr18O66", "method": "Quenched from the melt with the learned potential PET-MAD, which also gave the vibrations, and relaxed with its cell in r²SCAN (our DFT code). The gap with vibrations is from one snapshot, so its difference from the gap at rest is noisy. A gap is at Γ. It passes over one filled level for every 20 anions, and up to as many empty ones that are spread over fewer than ten atoms. The optical permittivity is from r²SCAN in VASP.", "check_against_measurements": {"summary": "Barriers for holes were compared with 18 photoemission values from three groups, mostly of simple oxides on GaN. A change of insulator within one group's values was 0.63 eV off, against 1.03 eV for predicting no change, but among the metal oxides alone it was hardly better than predicting no change. Barriers for electrons failed the same check (1.6 eV off, no better than no change), and oxynitrides, the interface's own dipole and the other properties are unchecked.", "properties": {"barrier for holes": {"bar": "missed, with an error in a change of 0.63 eV, where 0.5 was allowed and predicting no change gives 1.03", "least_change_taken_as_resolved": "0.65 eV"}}, "failed": {"barrier for electrons": "an error in a change of 1.63 eV, against a bar of 0.50 and 1.60 for predicting no change"}}, "known_limit": "Against 12 measured cases on GaN and SiC, ten of this method's conduction edges were within about 0.8 eV, as often high as low. MgO's was about 3 eV too low, and that of an oxide of Al and Ti 1.5 eV too high. So a change in the barrier for electrons between insulators was no better than predicting none.", "caveats": ["By our own rule, a cell is partly crystallised if its cations' strongest Bragg peak is over half a perfect crystal's. Glassy ones have 0.15 to 0.4 of it, and some lie between.", "The hybrid's gaps of these glasses can miss those of real films by about 2 eV either way. Silica's is 9.9 eV against a measured 8.9 (Afanas'ev and Stesmans, 2000), and MgO's barriers on GaN are 2.3 eV for holes and 0.1 for electrons, against a measured 1.2 and 2.8 (Supardan and colleagues, 2019)."], "quench_ps": 14.1, "partly_crystallised": false, "density_g_cm3": 4.596, "optical_permittivity_zz": 4.115, "gap_ev": {"r2scan": 4.023, "hse06": 5.012, "dielectric_dependent_pbe0": 5.716, "dielectric_dependent_pbe0_with_vibrations": 5.241}, "cations": {"Nb": {"anions_around": 5.25, "median_bond_angstrom": 1.914}, "Zr": {"anions_around": 6.222, "median_bond_angstrom": 2.123}}, "largest_force_left_ev_angstrom": 0.037, "structure_from_learned_potential": {"lattice_angstrom": [[11.155, 0.0, 0.0], [0.0, 11.155, 0.0], [0.0, 0.0, 11.155]], "sites_fractional": [["O", 0.6685, 0.9997, 0.0543], ["O", 0.599, 0.4568, 0.8119], ["Nb", 0.6439, 0.5753, 0.1154], ["Nb", 0.1883, 0.319, 0.7878], ["O", 0.7573, 0.2212, 0.2584], ["O", 0.8517, 0.3945, 0.3827], ["O", 0.6396, 0.0277, 0.276], ["O", 0.6495, 0.7641, 0.1907], ["Zr", 0.6594, 0.3194, 0.9502], ["Nb", 0.3399, 0.9542, 0.6695], ["O", 0.7295, 0.3661, 0.6034], ["Zr", 0.8008, 0.0697, 0.1513], ["O", 0.5058, 0.8352, 0.6197], ["Nb", 0.7977, 0.7578, 0.2852], ["O", 0.9475, 0.8734, 0.6313], ["O", 0.2407, 0.1434, 0.3715], ["Zr", 0.9642, 0.6918, 0.5827], ["O", 0.2329, 0.2657, 0.6364], ["O", 0.5367, 0.1984, 0.9572], ["O", 0.7028, 0.774, 0.4261], ["Zr", 0.3732, 0.6804, 0.286], ["O", 0.811, 0.2141, 0.0288], ["O", 0.4955, 0.2336, 0.1958], ["Zr", 0.8743, 0.3692, 0.2052], ["Zr", 0.091, 0.6508, 0.3209], ["O", 0.5348, 0.1855, 0.4666], ["Nb", 0.5467, 0.7399, 0.5002], ["O", 0.795, 0.5988, 0.2147], ["O", 0.4641, 0.9253, 0.9808], ["O", 0.3312, 0.3649, 0.8706], ["O", 0.9501, 0.787, 0.9114], ["O", 0.2437, 0.5586, 0.2411], ["Nb", 0.5937, 0.4205, 0.52], ["Zr", 0.3373, 0.8037, 0.9641], ["Zr", 0.2643, 0.6824, 0.6223], ["O", 0.2218, 0.7832, 0.3153], ["O", 0.4579, 0.3672, 0.5929], ["Zr", 0.9099, 0.3545, 0.5404], ["O", 0.5994, 0.3837, 0.3591], ["O", 0.7039, 0.8984, 0.8281], ["Zr", 0.7676, 0.5176, 0.7494], ["Zr", 0.8916, 0.1982, 0.8602], ["Nb", 0.0721, 0.1578, 0.3563], ["Zr", 0.0322, 0.618, 0.8717], ["O", 0.144, 0.5919, 0.0093], ["O", 0.9772, 0.2059, 0.2264], ["O", 0.9152, 0.5149, 0.6224], ["O", 0.3858, 0.6293, 0.9469], ["O", 0.8563, 0.9107, 0.2413], ["O", 0.129, 0.6293, 0.5005], ["O", 0.9285, 0.702, 0.4048], ["O", 0.363, 0.0428, 0.5206], ["O", 0.0978, 0.6908, 0.7163], ["O", 0.0867, 0.2127, 0.8611], ["Zr", 0.587, 0.0438, 0.8837], ["Nb", 0.1321, 0.4608, 0.1144], ["O", 0.2679, 0.8415, 0.5416], ["O", 0.0, 0.3839, 0.0549], ["Zr", 0.3564, 0.2383, 0.499], ["O", 0.5186, 0.4396, 0.0307], ["O", 0.3507, 0.3555, 0.3668], ["O", 0.3131, 0.8086, 0.7737], ["O", 0.8729, 0.56, 0.8841], ["O", 0.0053, 0.0512, 0.4657], ["O", 0.7197, 0.15, 0.8254], ["O", 0.4008, 0.6409, 0.4762], ["O", 0.4714, 0.8261, 0.3631], ["O", 0.9418, 0.2106, 0.6596], ["O", 0.1793, 0.8671, 0.0259], ["O", 0.8119, 0.3575, 0.8306], ["O", 0.6486, 0.6439, 0.9759], ["O", 0.3951, 0.0026, 0.2353], ["O", 0.9521, 0.0111, 0.0551], ["O", 0.4499, 0.0383, 0.7588], ["O", 0.1037, 0.4579, 0.7867], ["Nb", 0.8552, 0.8551, 0.7937], ["Zr", 0.5322, 0.9124, 0.1609], ["O", 0.06, 0.2929, 0.4501], ["O", 0.7309, 0.4203, 0.0976], ["O", 0.3696, 0.5644, 0.7201], ["Zr", 0.0211, 0.045, 0.6474], ["O", 0.0279, 0.4879, 0.2528], ["Zr", 0.4119, 0.3924, 0.2051], ["Nb", 0.0514, 0.9015, 0.1298], ["O", 0.2604, 0.3548, 0.1123], ["Nb", 0.599, 0.1884, 0.3143], ["O", 0.9238, 0.0189, 0.8016], ["O", 0.621, 0.5847, 0.5647], ["O", 0.8182, 0.7031, 0.7048], ["O", 0.189, 0.0225, 0.7013], ["Nb", 0.4355, 0.4992, 0.86], ["O", 0.1214, 0.9886, 0.2554], ["O", 0.5002, 0.5596, 0.2266], ["O", 0.4039, 0.7734, 0.1359], ["Zr", 0.2931, 0.9553, 0.3647], ["O", 0.0052, 0.7463, 0.1862]]}, "structure_after_r2scan": {"lattice_angstrom": [[11.051, -0.022, -0.065], [-0.022, 11.199, 0.054], [-0.065, 0.054, 11.131]], "sites_fractional": [["O", 0.6714, 0.9998, 0.0569], ["O", 0.6015, 0.4547, 0.8143], ["Nb", 0.6398, 0.5761, 0.1109], ["Nb", 0.1905, 0.3192, 0.7927], ["O", 0.7419, 0.2325, 0.2416], ["O", 0.8425, 0.3886, 0.3847], ["O", 0.642, 0.0313, 0.28], ["O", 0.6557, 0.7642, 0.1831], ["Zr", 0.6633, 0.3173, 0.9458], ["Nb", 0.3472, 0.9546, 0.6661], ["O", 0.7285, 0.3606, 0.6029], ["Zr", 0.8035, 0.076, 0.1536], ["O", 0.5131, 0.8291, 0.6182], ["Nb", 0.8048, 0.7556, 0.279], ["O", 0.9504, 0.8702, 0.6313], ["O", 0.2338, 0.1367, 0.3857], ["Zr", 0.9668, 0.6905, 0.5843], ["O", 0.2338, 0.2704, 0.6397], ["O", 0.54, 0.1972, 0.9629], ["O", 0.7103, 0.7697, 0.4211], ["Zr", 0.3749, 0.6832, 0.288], ["O", 0.8133, 0.2137, 0.0233], ["O", 0.479, 0.2273, 0.2008], ["Zr", 0.8696, 0.377, 0.2051], ["Zr", 0.0921, 0.6497, 0.3232], ["O", 0.5467, 0.2064, 0.4731], ["Nb", 0.5564, 0.7347, 0.4993], ["O", 0.7954, 0.5942, 0.2122], ["O", 0.4629, 0.9289, 0.9833], ["O", 0.3357, 0.3707, 0.8717], ["O", 0.9492, 0.7846, 0.9104], ["O", 0.2459, 0.5565, 0.2449], ["Nb", 0.5932, 0.4105, 0.5107], ["Zr", 0.3352, 0.8063, 0.9663], ["Zr", 0.2715, 0.6835, 0.6244], ["O", 0.2205, 0.7841, 0.3105], ["O", 0.4548, 0.3769, 0.589], ["Zr", 0.9092, 0.3521, 0.542], ["O", 0.5857, 0.3885, 0.3428], ["O", 0.7025, 0.8971, 0.8294], ["Zr", 0.7658, 0.5149, 0.7433], ["Zr", 0.8942, 0.1964, 0.8563], ["Nb", 0.0638, 0.1533, 0.3577], ["Zr", 0.0299, 0.6152, 0.8734], ["O", 0.1375, 0.5938, 0.0163], ["O", 0.9624, 0.1996, 0.2293], ["O", 0.9163, 0.5136, 0.6196], ["O", 0.3742, 0.6305, 0.9523], ["O", 0.8582, 0.9134, 0.24], ["O", 0.1338, 0.6312, 0.5018], ["O", 0.9311, 0.699, 0.4059], ["O", 0.38, 0.0424, 0.5174], ["O", 0.1029, 0.687, 0.7188], ["O", 0.0909, 0.2098, 0.8647], ["Zr", 0.5897, 0.0442, 0.8864], ["Nb", 0.1334, 0.4612, 0.1203], ["O", 0.2734, 0.8424, 0.5381], ["O", 0.9997, 0.3821, 0.0632], ["Zr", 0.355, 0.2377, 0.5045], ["O", 0.5175, 0.4397, 0.0354], ["O", 0.3399, 0.3506, 0.3702], ["O", 0.3179, 0.8126, 0.7727], ["O", 0.8672, 0.5606, 0.8826], ["O", 0.9883, 0.0517, 0.4647], ["O", 0.7177, 0.1526, 0.8214], ["O", 0.4045, 0.6413, 0.4758], ["O", 0.4814, 0.8216, 0.3606], ["O", 0.9459, 0.2087, 0.66], ["O", 0.1755, 0.8659, 0.03], ["O", 0.8193, 0.3564, 0.8242], ["O", 0.6317, 0.6434, 0.9693], ["O", 0.396, 0.0008, 0.2395], ["O", 0.9525, 0.0115, 0.0531], ["O", 0.4536, 0.0419, 0.7577], ["O", 0.1018, 0.4551, 0.7927], ["Nb", 0.8535, 0.8531, 0.7922], ["Zr", 0.5348, 0.9132, 0.1628], ["O", 0.0569, 0.29, 0.4472], ["O", 0.7342, 0.4261, 0.0865], ["O", 0.3804, 0.5719, 0.7246], ["Zr", 0.0211, 0.042, 0.6454], ["O", 0.0274, 0.4874, 0.2588], ["Zr", 0.4123, 0.3945, 0.2139], ["Nb", 0.0475, 0.9015, 0.1322], ["O", 0.2621, 0.3571, 0.113], ["Nb", 0.5939, 0.1895, 0.3123], ["O", 0.9234, 0.0169, 0.7977], ["O", 0.6269, 0.5746, 0.5587], ["O", 0.8169, 0.7027, 0.7016], ["O", 0.1944, 0.0241, 0.6904], ["Nb", 0.4398, 0.5054, 0.8696], ["O", 0.1178, 0.9907, 0.2576], ["O", 0.4988, 0.5654, 0.2231], ["O", 0.4046, 0.7767, 0.1363], ["Zr", 0.292, 0.956, 0.3671], ["O", 0.9954, 0.7457, 0.1899]]}, "run_times": ["r²SCAN and HSE06 on the channel's crystal in our DFT code (8 atoms): 8 s on 16 vCPUs (Intel Xeon).", "melt, quench and vibrations of the glass with PET-MAD, 6 runs (96 atoms): 1,374 to 2,342 s each on 4 vCPUs (AMD EPYC).", "r²SCAN relaxation of the glass in our DFT code, 6 runs (96 atoms): 196 to 757 s each on 16 vCPUs (Intel Xeon).", "levels of the glass in our DFT code, once with HSE06 and twice with dielectric-dependent PBE0, 6 runs (96 atoms): 239 to 352 s each on 16 vCPUs (AMD EPYC, Intel Xeon).", "melt and quench of the insulator on the channel with PET-MAD, 10 runs (276 atoms): 1,049 to 2,522 s each on 16 vCPUs (AMD EPYC, Intel Xeon).", "r²SCAN relaxation of the stack in our DFT code, 10 runs (372 atoms): 208 to 604 s each on 16 vCPUs (Intel Xeon)."]}